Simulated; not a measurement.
{"formula": "C24H30CdN4O10S2", "space_group": "C2", "property": "electric field gradients and quadrupole couplings", "method": {"name": "r²SCAN+rVV10", "program": "dft", "known_error": "In our tests on 74 crystals, 83 quadrupole couplings of various elements lay typically 10% from the measured ones, and within 25% four times in five, though small ones can be far off."}, "notes": ["The gradients are for atoms at rest. Vzz is the tensor's principal value of largest size. A coupling is the size of eQVzz/h, for the isotope's tabulated quadrupole moment Q (Stone, IAEA, INDC(NDS)-0833, 2021). A site's number counts its element's sites in the structure's order.", "Our tests had no ²H, and no ¹⁴N in a molecule. Where water or a CH₃, NH₃ or NH₄ group turns, a measured coupling is an average, and can be far smaller.", "The remaining notes are on the crystal's structure and ground state.", "The gap in r²SCAN+rVV10 is typically 20 to 30% too narrow, by our tests."], "caution": "Some of these results are doubtful; see the notes after them.", "values": {"sites": {"N1": {"Vzz_1e21_V_per_m2": -6.37, "asymmetry": 0.27, "Vzz_axis": "at 87° to the line to its nearest atom, an H", "isotope": "14N", "quadrupole_coupling_size_MHz": 3.15, "highest_NQR_line_MHz": 2.57}, "N2": {"Vzz_1e21_V_per_m2": -9.58, "asymmetry": 0.29, "Vzz_axis": "at 69° to the line to its nearest atom, an H", "isotope": "14N", "quadrupole_coupling_size_MHz": 4.73, "highest_NQR_line_MHz": 3.89}, "H1": {"Vzz_1e21_V_per_m2": 2.76, "asymmetry": 0.04, "isotope": "2H", "quadrupole_coupling_size_MHz": 0.191, "highest_NQR_line_MHz": 0.145}, "H2": {"Vzz_1e21_V_per_m2": 3.17, "asymmetry": 0.18, "isotope": "2H", "quadrupole_coupling_size_MHz": 0.219, "highest_NQR_line_MHz": 0.174}, "H3": {"Vzz_1e21_V_per_m2": 2.76, "asymmetry": 0.05, "isotope": "2H", "quadrupole_coupling_size_MHz": 0.191, "highest_NQR_line_MHz": 0.146}, "H4": {"Vzz_1e21_V_per_m2": 2.89, "asymmetry": 0.06, "isotope": "2H", "quadrupole_coupling_size_MHz": 0.2, "highest_NQR_line_MHz": 0.153}, "H5": {"Vzz_1e21_V_per_m2": 3.76, "asymmetry": 0.14, "isotope": "2H", "quadrupole_coupling_size_MHz": 0.26, "highest_NQR_line_MHz": 0.204}, "H6": {"Vzz_1e21_V_per_m2": 2.72, "asymmetry": 0.04, "isotope": "2H", "quadrupole_coupling_size_MHz": 0.188, "highest_NQR_line_MHz": 0.143}, "H7": {"Vzz_1e21_V_per_m2": 2.73, "asymmetry": 0.03, "isotope": "2H", "quadrupole_coupling_size_MHz": 0.189, "highest_NQR_line_MHz": 0.143}, "H8": {"Vzz_1e21_V_per_m2": 2.69, "asymmetry": 0.04, "isotope": "2H", "quadrupole_coupling_size_MHz": 0.186, "highest_NQR_line_MHz": 0.141}, "H9": {"Vzz_1e21_V_per_m2": 2.85, "asymmetry": 0.07, "isotope": "2H", "quadrupole_coupling_size_MHz": 0.197, "highest_NQR_line_MHz": 0.151}, "H10": {"Vzz_1e21_V_per_m2": 2.85, "asymmetry": 0.06, "isotope": "2H", "quadrupole_coupling_size_MHz": 0.197, "highest_NQR_line_MHz": 0.151}, "H11": {"Vzz_1e21_V_per_m2": 2.82, "asymmetry": 0.05, "isotope": "2H", "quadrupole_coupling_size_MHz": 0.195, "highest_NQR_line_MHz": 0.149}, "H12": {"Vzz_1e21_V_per_m2": 2.74, "asymmetry": 0.03, "isotope": "2H", "quadrupole_coupling_size_MHz": 0.19, "highest_NQR_line_MHz": 0.144}, "H13": {"Vzz_1e21_V_per_m2": 3.15, "asymmetry": 0.18, "isotope": "2H", "quadrupole_coupling_size_MHz": 0.218, "highest_NQR_line_MHz": 0.173}, "H14": {"Vzz_1e21_V_per_m2": 2.73, "asymmetry": 0.03, "isotope": "2H", "quadrupole_coupling_size_MHz": 0.189, "highest_NQR_line_MHz": 0.143}, "H15": {"Vzz_1e21_V_per_m2": 2.44, "asymmetry": 0.07, "isotope": "2H", "quadrupole_coupling_size_MHz": 0.169, "highest_NQR_line_MHz": 0.129}, "Cd": {"Vzz_1e21_V_per_m2": 4.37, "asymmetry": 0.49}, "C1": {"Vzz_1e21_V_per_m2": 0.94, "asymmetry": 0.34}, "C2": {"Vzz_1e21_V_per_m2": 4.12, "asymmetry": 0.5}, "C3": {"Vzz_1e21_V_per_m2": 2.59, "asymmetry": 0.2}, "C4": {"Vzz_1e21_V_per_m2": 3.69, "asymmetry": 0.12}, "C5": {"Vzz_1e21_V_per_m2": -0.97, "asymmetry": 0.77}, "C6": {"Vzz_1e21_V_per_m2": 3.92, "asymmetry": 0.41}, "C7": {"Vzz_1e21_V_per_m2": 3.13, "asymmetry": 0.18}, "C8": {"Vzz_1e21_V_per_m2": 2.78, "asymmetry": 0.04}, "C9": {"Vzz_1e21_V_per_m2": -1.03, "asymmetry": 0.81}, "C10": {"Vzz_1e21_V_per_m2": -2.07, "asymmetry": 0.12}, "C11": {"Vzz_1e21_V_per_m2": 2.95, "asymmetry": 0.6}, "C12": {"Vzz_1e21_V_per_m2": 3.28, "asymmetry": 0.23}, "O1": {"Vzz_1e21_V_per_m2": -11.9, "asymmetry": 0.78, "isotope": "17O", "quadrupole_coupling_size_MHz": 7.38, "highest_NQR_line_MHz": 2.02}, "O2": {"Vzz_1e21_V_per_m2": -13.4, "asymmetry": 0.57, "isotope": "17O", "quadrupole_coupling_size_MHz": 8.29, "highest_NQR_line_MHz": 2.36}, "O3": {"Vzz_1e21_V_per_m2": -11.5, "asymmetry": 0.87, "isotope": "17O", "quadrupole_coupling_size_MHz": 7.09, "highest_NQR_line_MHz": 1.92}, "O4": {"Vzz_1e21_V_per_m2": 11.5, "asymmetry": 0.15, "isotope": "17O", "quadrupole_coupling_size_MHz": 7.12, "highest_NQR_line_MHz": 2.13}, "O5": {"Vzz_1e21_V_per_m2": 11.6, "asymmetry": 0.17, "isotope": "17O", "quadrupole_coupling_size_MHz": 7.21, "highest_NQR_line_MHz": 2.15}, "S": {"Vzz_1e21_V_per_m2": 3.78, "asymmetry": 0.08, "isotope": "33S", "quadrupole_coupling_size_MHz": 6.35, "highest_NQR_line_MHz": 3.18}}}, "structure": {"cell": {"a": 17.887, "b": 5.261, "c": 16.638, "beta": 122.02}, "sites": [["N", "4c", 0.0606, -0.0006, 0.8832], ["N", "4c", 0.2417, 0.6975, 0.8051], ["H", "4c", -0.0229, 0.8817, 0.5741], ["H", "4c", 0.0209, 0.9647, 0.9088], ["H", "4c", -0.0128, 0.2012, 0.3952], ["H", "4c", 0.0493, 0.4668, 0.3271], ["H", "4c", 0.0759, 0.8528, 0.8556], ["H", "4c", 0.079, 1.1264, 0.5078], ["H", "4c", 0.0957, 0.4555, 0.7786], ["H", "4c", 0.1182, 0.1306, 0.7772], ["H", "4c", 0.1527, 0.5302, 0.2733], ["H", "4c", 0.1778, 0.7671, 0.4598], ["H", "4c", 0.2163, 0.333, 0.5912], ["H", "4c", 0.2346, 0.487, 0.9434], ["H", "4c", 0.2077, 0.3231, 0.1562], ["H", "4c", 0.2415, 0.669, 0.0702], ["H", "4c", 0.2643, 0.8143, 0.2289], ["Cd", "2a", 0, 0.4132, 0], ["C", "4c", 0.045, 0.0786, 0.4324], ["C", "4c", 0.0787, 0.2388, 0.874], ["C", "4c", 0.0996, 0.3253, 0.3437], ["C", "4c", 0.1057, 0.112, 0.397], ["C", "4c", 0.1261, 0.2888, 0.8236], ["C", "4c", 0.1368, 0.8783, 0.113], ["C", "4c", 0.158, 0.3632, 0.3141], ["C", "4c", 0.172, 0.9344, 0.4189], ["C", "4c", 0.2244, 0.3419, 0.8914], ["C", "4c", 0.2247, 0.1861, 0.339], ["C", "4c", 0.2353, 0.9325, 0.1653], ["C", "4c", 0.2317, 0.9694, 0.3905], ["O", "4c", 0.059, 0.4219, 0.9075], ["O", "4c", 0.0828, 0.0572, 0.0883], ["O", "4c", 0.1179, 0.6441, 0.1009], ["O", "4c", 0.1245, 0.5744, 0.6413], ["O", "4c", 0.179, 1.0201, 0.6787], ["S", "4c", 0.1962, 0.7509, 0.6906]], "relaxed_in": "r²SCAN+rVV10", "starting_structure": "a measured one from the Crystallography Open Database"}, "ground_state": {"method": "r²SCAN+rVV10", "program": "dft", "energy_above_hull_meV_per_atom": 188, "magnetic_order": "none"}, "notes_on_the_results": {"notes": ["By Löwdin's projections, N1's p orbital along the axis of Vzz holds 1.62 electrons, and the two across it 1.29 each on average; N2's p orbital along the axis of Vzz holds 1.74 electrons, and the two across it 1.24 each on average. These counts move charge from anions to cations, so they compare only between sites with like neighbours, and to about 0.03 electron. In our tests such counts followed large changes of a gradient, but not always those of about 10%.", "Where the asymmetry is near 1, Vzz's sign and axis say little."]}, "run_times": {"this_property": ["r²SCAN+rVV10 single point with electric field gradients (71 atoms, 80 k-points): 45 s on 16 vCPUs (AMD EPYC).", "r²SCAN+rVV10 single point (71 atoms, 80 k-points): 68 s on 16 vCPUs (AMD EPYC).", "Together these used 30 vCPU-minutes."]}}